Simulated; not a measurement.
{"formula": "TlI", "space_group": "Fm-3m", "property": "orbital make-up of the electronic states", "method": {"name": "r²SCAN+rVV10, with Löwdin's projections of the states", "program": "our DFT code", "known_error": "In our tests on 61 crystals, our DFT code and VASP agreed within 0.05 eV on a centre and 1 point on a share nine times in ten, but another choice of orbitals often changes a share by 10 to 60% of itself, and typically moves a centre by 0.1 eV, or by 0.3 for an early metal's d and 0.7 for a metal's p."}, "notes": ["Our DFT code projects the states on free atoms' orbitals, made orthogonal by Löwdin's method, and our own script averages over energy, so counts and shares are approximate.", "A shell's centre is the mean energy of the middle 80% of its filled states, over all its element's atoms, and its marks are the means around their 10% and 90% points. Its count includes its share of the bonds, so a formally empty shell has one too.", "Energies are from the valence-band top, and states are counted down to −17 eV. A shell may have gaps between its marks, so its centre is a mean and needn't be a level. Weight in a distant band can pull a mark far out, and the centre too.", "The shares of the highest filled and the lowest empty state are means over any states that are degenerate with them. Those within 0.3 eV can differ, since a flatter band nearby can outweigh that state.", "The rest of the states lies in shells that aren't named, such as most elements' outer s, or in no orbital, as between the atoms.", "These states are calculated without spin–orbit coupling, which would split I 5p and Tl 6p.", "The remaining notes are on the crystal's structure and ground state.", "A real form can lie above another if it is made at high pressure or temperature. DFT can also misrank two forms, as r²SCAN puts rutile above anatase, and hcp Co above bcc.", "Without spin–orbit coupling, the gap in r²SCAN+rVV10 of a halide of Tl or Pb is typically about 10% too narrow.", "With spin–orbit coupling a gap in r²SCAN+rVV10 is usually too narrow, so it needn't be nearer the real one than the gap without."], "values": {"filled_shells": {"Tl 6s": {"electrons_per_atom": 2.0, "centre_eV": -4.25, "lower_mark_eV": -5.3, "upper_mark_eV": -0.7}, "Tl 6p": {"electrons_per_atom": 0.9, "centre_eV": null, "lower_mark_eV": null, "upper_mark_eV": -1.2}, "I 5p": {"electrons_per_atom": 5.2, "centre_eV": -1.75, "lower_mark_eV": -3.7, "upper_mark_eV": -0.7}}, "shares_within_0.3_eV_of_the_valence_band_top_percent": {"I 5p": 64, "Tl 6s": 31, "Tl 6p": 4, "the rest": 1}, "shares_within_0.3_eV_of_the_conduction_band_bottom_percent": {"Tl 6p": 80, "I 5p": 2, "Tl 6s": 1, "the rest": 17}, "shares_of_the_highest_filled_state_percent": {"I 5p": 66, "Tl 6s": 33, "the rest": 1}, "shares_of_the_lowest_empty_state_percent": {"Tl 6p": 82, "the rest": 18}}, "structure": {"cell": {"a": 6.953}, "sites": [["Tl", "4a", 0, 0, 0], ["I", "4b", 0.5, 0.5, 0.5]], "relaxed_in": "r²SCAN+rVV10", "starting_structure": "a calculated one from the Materials Project"}, "ground_state": {"method": "r²SCAN+rVV10", "program": "our DFT code", "energy_above_hull_meV_per_atom": 20, "magnetic_order": "none"}, "notes_on_the_results": {"notes": ["Part of Tl 6p lies far down, among the s bands, which pull its lower mark down to −12.1 eV, and can pull its centre too, which comes out at −3.51 eV, so neither is given as a value.", "The remaining notes are on the crystal's structure and ground state.", "The crystal lies 20 meV per atom above another structure of this formula, a measured one (COD 9008981) in space group Cmcm."]}, "run_times": {"this_property": ["Our DFT code, r²SCAN+rVV10 single point with density of states (2 atoms, 6×6×6 k-mesh, 14×14×14 k-mesh for the density of states): 10 s on 4 vCPUs (AMD EPYC)."]}}